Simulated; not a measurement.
{"formula": "AgCuPO4", "space_group": "P2_1/c", "property": "dielectric response", "method": {"name": "r²SCAN finite displacements for the vibrations and the Born charges, by forces and Berry phases, and HSE06 perturbation theory for the electronic permittivity, at 0 K, in its magnetic order", "program": "dft", "known_error": "In our tests of this method on magnetic insulators in which HSE06 gave a value, most of them with a U, the electronic permittivity was typically 5% from the measured one (12 crystals, whose mean errors reached 10%), and the static one typically 7% (15, many measured at room temperature, whose mean errors reached 21%)."}, "notes": ["Perturbation theory here doesn't take r²SCAN with spin, so the electronic permittivity is HSE06's, on the same structure.", "The indices and the reflectance, at normal incidence, hold well below the gap and above the vibrations, and the polarisability is by Clausius and Mossotti's relation. A single permittivity is a mean over directions, and the single index and the reflectance follow from the mean electronic permittivity. The principal indices are listed lowest first, and the birefringence is their spread.", "Tensors have x along a and y in the plane of a and b, and a Born tensor is that of the atom at its site's listed position, with a row for each direction of the field. An element's sites are numbered in the structure's order.", "The listed frequencies are harmonic, at Γ and transverse, with each degenerate set given once. Stability away from Γ wasn't calculated.", "The remaining notes are on the crystal's structure and ground state.", "r²SCAN binds monovalent Cu in oxides too weakly against divalent Cu and the metal, by about 0.1 eV for each Cu atom in our test against measurement. So it makes Cu₂O unstable against CuO and Cu, though the real one is stable.", "r²SCAN can choose the wrong magnetic order, or give one to a crystal that really has none."], "caution": "Some of these results are doubtful; see the notes after them.", "structure": {"cell": {"a": 7.865, "b": 5.594, "c": 7.535, "beta": 98.68}, "sites": [["Ag", "4e", 0.0688, 0.1195, 0.3071], ["Cu", "4e", 0.4076, 0.1203, 0.6384], ["P", "4e", 0.2754, 0.6172, 0.4912], ["O", "4e", 0.1053, 0.7473, 0.4892], ["O", "4e", 0.2723, 0.0143, 0.8123], ["O", "4e", 0.3109, 0.0592, 0.1519], ["O", "4e", 0.4274, 0.6965, 0.0192]], "relaxed_in": "r²SCAN", "starting_structure": "a measured one from the Crystallography Open Database"}, "values": {"static_permittivity": 9.37, "electronic_permittivity": 3.51, "ionic_permittivity": 5.87, "refractive_index": 1.87, "principal_refractive_indices": [1.812, 1.893, 1.912], "birefringence": 0.1, "reflectance_below_the_gap": 0.092, "electronic_polarisability_Å3_per_formula_unit": 8.9, "static_permittivity_tensor": [[7.83, 0, 2.58], [0, 10.2, 0], [2.58, 0, 10.1]], "electronic_permittivity_tensor": [[3.47, 0, -0.15], [0, 3.65, 0], [-0.15, 0, 3.4]], "born_charges_e": [{"site": "Ag", "mean": 1.36, "tensor": [[1.52, -0.1, -0.15], [-0.01, 1.26, -0.09], [-0.25, -0.04, 1.32]]}, {"site": "Cu", "mean": 2.11, "tensor": [[1.77, -0.09, -0.43], [0.03, 2.44, -0.15], [-0.21, -0.1, 2.12]]}, {"site": "P", "mean": 3.86, "tensor": [[3.41, 0.11, 0.16], [0.6, 4.3, -0.39], [0.39, 0.13, 3.87]]}, {"site": "O1", "mean": -1.83, "tensor": [[-2.21, 0.59, -0.05], [0.49, -1.75, 0.18], [0.04, -0.01, -1.52]]}, {"site": "O2", "mean": -1.83, "tensor": [[-1.28, -0.08, 0.45], [-0.02, -1.61, 0.74], [0.17, 0.76, -2.61]]}, {"site": "O3", "mean": -1.83, "tensor": [[-1.25, -0.12, -0.13], [-0.05, -2.36, -0.82], [-0.13, -0.55, -1.88]]}, {"site": "O4", "mean": -1.84, "tensor": [[-1.96, 0.65, 0.15], [0.9, -2.28, 0.2], [-0.01, 0.22, -1.29]]}], "infrared_active_frequencies_cm-1": [52, 68, 79, 80, 84, 90, 117, 127, 137, 138, 150, 163, 182, 208, 232, 273, 276, 293, 304, 314, 331, 409, 424, 485, 494, 516, 526, 541, 543, 591, 632, 883, 898, 940, 945, 1020, 1043, 1060, 1070], "permittivity_that_each_adds": [0.37, 0.02, 0.06, 0.36, 0.01, 0.0, 1.05, 0.08, 1.24, 0.06, 0.34, 0.09, 0.01, 0.04, 0.01, 0.01, 0.0, 0.72, 0.01, 0.04, 0.27, 0.01, 0.0, 0.02, 0.02, 0.02, 0.04, 0.1, 0.0, 0.09, 0.03, 0.15, 0.1, 0.09, 0.07, 0.14, 0.05, 0.11, 0.02], "other_optical_frequencies_cm-1": [46, 66, 67, 70, 74, 82, 99, 100, 116, 147, 148, 155, 168, 180, 195, 202, 204, 235, 256, 263, 295, 302, 325, 334, 383, 407, 450, 477, 506, 520, 570, 583, 602, 612, 920, 938, 944, 946, 1021, 1056, 1081, 1084], "highest_polar_longitudinal_frequency_cm-1": 1122}, "ground_state": {"method": "r²SCAN", "program": "dft", "energy_above_hull_meV_per_atom": 3, "magnetic_order": "antiferromagnetic"}, "notes_on_the_results": {"notes": ["Of the 5.87 that the ions add to the mean permittivity, 1.24 comes from the vibration at 137 cm⁻¹ (kinetic energy 37% O, 29% Cu, 23% Ag and 11% P), 1.05 from that at 117 cm⁻¹ (49% Cu and 41% O) and 0.72 from that at 293 cm⁻¹ (47% O and 46% Cu). The lowest vibration that adds 0.1 or more is at 52 cm⁻¹ (55% Ag, 26% O and 16% Cu), and adds 0.37. The polar vibrations' mean frequency, weighted by what each adds and taken over inverse squares, is 122 cm⁻¹.", "The lowest optical vibration's kinetic energy is 94% Ag, and the highest one's 58% O and 42% P.", "Where the gap without exact exchange is narrow or closed, as it is here, HSE06's electronic permittivity can be far off.", "The structure's symmetry forbids piezoelectricity.", "For comparison, the crystal was relaxed again and calculated wholly in PBEsol, with a U of 7 eV on Cu. Its volume there is 0.2% smaller. Its gap on the k-mesh is then 0.65 eV. That gives a mean electronic permittivity of 6.86 and a static one of 14.0, with the lowest vibration at 38 cm⁻¹. That relaxation, and any run in PBEsol with phonons or Berry phases, count in this record's times, but not in its values.", "The remaining notes are on the crystal's structure and ground state.", "Without a U, the gap in r²SCAN of a compound with moments on an open d shell can be several times too narrow."]}, "run_times": {"this_property": ["r²SCAN finite-difference Γ-point phonons with their ground state (28 atoms, 72 k-points, spin-polarised): 1.9 h on 16 vCPUs (AMD EPYC).", "r²SCAN single point with Berry-phase polarisation, 43 runs (28 atoms, 175 k-points, spin-polarised): 4.8 to 10 min each on 16 vCPUs (AMD EPYC), summing to 5.1 h.", "HSE06 single point (28 atoms, 24 k-points, spin-polarised): 2.0 min on 16 vCPUs (AMD EPYC).", "HSE06 DFPT permittivity and Born charges with their ground state (28 atoms, 24 k-points, spin-polarised): 37 min on 32 vCPUs (AMD EPYC).", "PBEsol+U single point, 2 runs (28 atoms, 32 k-points, spin-polarised): 44 to 46 s each on 4 vCPUs (AMD EPYC).", "PBEsol+U single point, 2 runs (28 atoms, spin-polarised): 50 s (128 k-points) and 50 s (120 k-points) on 16 vCPUs (AMD EPYC).", "PBEsol+U search for the lowest filling of the orbitals (28 atoms, 12 k-points, spin-polarised, light settings): 41 s on 4 vCPUs (AMD EPYC).", "PBEsol+U relaxation (28 atoms, 54 k-points, spin-polarised, 9 steps): 64 s on 16 vCPUs (AMD EPYC).", "PBEsol+U single point with band energies, 3 runs (28 atoms, 120 k-points, spin-polarised): from 40 s (bands at 9 k-points) to 1.9 min (bands at 128 k-points) on 16 vCPUs (AMD EPYC), summing to 3.4 min.", "PBEsol+U DFPT Γ-point phonons, permittivity and Born charges with their ground state (28 atoms, 120 k-points, further k-points of its own for the field's response, spin-polarised): 24 min on 16 vCPUs (AMD EPYC).", "Together these used 141 vCPU-hours."]}}